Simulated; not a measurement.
{"formula": "Sc4NiAl12", "space_group": "Im-3m", "property": "optical response and colour of a metal", "method": {"name": "r²SCAN", "program": "dft", "known_error": "In our tests on 21 metals, its reflectance near 633 nm missed the measured one by 4 percentage points in the median, but by 19 to 28 in copper, TiN and AuAl₂, and in an earlier test by 38 in VN."}, "notes": ["The spectrum is that of independent particles, without local fields or spin–orbit coupling. The free electrons' damping isn't calculated, but taken as 0.1 eV. The transitions between bands are smeared by 0.1 eV, and their lifetimes, which would smooth peaks and dips, are left out.", "A reflectance is a flat surface's at normal incidence, and the colour is that of its mirror reflection in daylight. They and ε are means over polarisations. The film is free-standing and has that mean ε, and the sunlight is AM1.5G. The sphere is far smaller than the wavelength, and a value for a range is a mean over photon energy.", "The lowest plasmon is taken as the first energy at which ε₁ rises through zero with an ε₂ under 2, or under 5 if that zero is sharp. The strongest peak of energy loss can lie far higher. Over 8 eV ε₁ often grazes zero, so the plasmon can be many eV wide, and another zero could have counted. Its energy hasn't been tested against measurement."], "values": {"unscreened_plasma_energy_of_free_electrons_eV": 3.09, "lowest_plasmon_eV": 15.55, "interband_onset_eV": null, "reflectance_percent": {"450 nm": 56, "550 nm": 60, "633 nm": 60, "650 nm": 60}, "permittivity_at_633_nm": {"ε1": -0.38, "ε2": 29}, "interband_ε2": {"0.5 eV": 75, "0.75 eV": 64, "1 eV": 37, "1.25 eV": 28, "1.5 eV": 31, "2 eV": 28, "3 eV": 18, "5 eV": 11}, "plasmonic_quality_−ε1/ε2_at_633_nm": 0.01, "colour_CIELAB": {"L*": 82, "a*": -1, "b*": 3, "C*": 3}, "sunlight_absorbed_by_an_opaque_piece_percent": 39, "daylight_through_a_10_nm_film_percent": 17, "absorption_of_a_small_sphere_in_water_um2_per_um3": {"400 to 700 nm": 12, "700 to 1350 nm": 4.4}, "mean_interband_ε2_from_800_to_2500_nm": 46}, "structure": {"cell": {"a": 8.296}, "sites": [["Sc", "8c", 0.25, 0.25, 0.25], ["Ni", "2a", 0, 0, 0], ["Al", "12d", 0.25, 0, 0.5], ["Al", "12e", 0.2806, 0, 0]], "relaxed_in": "r²SCAN", "starting_structure": "a guess, made by putting other elements into a known structure and scaling its cell"}, "ground_state": {"method": "r²SCAN", "program": "dft", "energy_above_hull_meV_per_atom": 27, "magnetic_order": "none"}, "notes_on_the_results": {"notes": ["The mean ε₁ first rises through zero at 1.19 eV, but with an ε₂ of 29 that is too damped to count as a plasmon. The lowest zero that is sharp, or has little loss, is the plasmon at 15.55 eV.", "The mean ε₂ of the transitions between bands is already over 1 at 0.3 eV, the lowest energy that is looked at, so no onset is given. A clear window, in which it stays under 1 just above the plasmon, is looked for only where the plasmon lies under 5 eV.", "The absorption of a small sphere of it in water has no strong, clear peak between 0.5 and 5 eV, but rises to 46 μm² per μm³ by 5 eV. The sphere's plasmon needs ε₁ near −3.5 and a small ε₂."]}, "run_times": {"this_property": ["r²SCAN single point with independent-particle optics (17 atoms, 6×6×6 k-mesh, 160 bands, k·p interpolation between the k-points): 56 s on 4 vCPUs (AMD EPYC)."]}}